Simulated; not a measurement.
{"formula": "CdSbO2Cl", "space_group": "P2_1/m", "property": "Bader charges", "method": {"name": "r²SCAN, with Bader's analysis of the density", "program": "our DFT code", "known_error": "In our tests on over 100 crystals, our DFT code's and VASP's mean charges of an element differed by 0.01 e in the median, and by about 0.3 e at most, in perchlorates, where our DFT code's match a calculation with all the electrons."}, "notes": ["Sites are numbered by element in the order of the structure's list, and are given only where an element's atoms differ by 0.05 e or more.", "A Bader charge is not an oxidation state: in a salt it's usually smaller, and in an alloy it also counts how the atoms share the space.", "Our own script averages the atoms' charges, and gives any maximum of the density on a bond between two like atoms of a non-metal or metalloid to those atoms.", "The values leave out spin–orbit coupling.", "The remaining notes are on the crystal's structure and ground state.", "The gap in r²SCAN is typically 20 to 30% too narrow, by our tests."], "values": {"mean_charges_e": {"Cd": 1.31, "Sb": 1.94, "O": -1.28, "Cl": -0.69}, "charges_of_unlike_sites_e": {"O1": -1.3, "O2": -1.25}, "mean_basin_volumes_Å3": {"Cd": 15.3, "Sb": 20.8, "O": 13.5, "Cl": 27.6}}, "structure": {"cell": {"a": 6.164, "b": 3.975, "c": 7.629, "beta": 103.84}, "sites": [["Cd", "2e", 0.1863, 0.25, 0.4311], ["Sb", "2e", 0.1722, 0.25, 0.9084], ["O", "2e", 0.9599, 0.25, 0.084], ["O", "2e", 0.9859, 0.25, 0.6564], ["Cl", "2e", 0.5547, 0.25, 0.3276]], "relaxed_in": "r²SCAN", "starting_structure": "a calculated one, made by putting other elements into a structure from the Materials Project or the Crystallography Open Database and relaxing it with the learned potential PET-OMat"}, "ground_state": {"method": "r²SCAN", "program": "our DFT code", "energy_above_hull_meV_per_atom": 0, "magnetic_order": "none"}, "run_times": {"this_property": ["Our DFT code, r²SCAN single point with Bader charges (10 atoms, 200 k-points): 17 s on 4 vCPUs (Intel Xeon)."]}}